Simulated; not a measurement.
{"formula": "YRh3Zn2", "space_group": "P6/mmm", "property": "plasma frequency and Fermi velocity", "method": {"name": "r²SCAN", "program": "The DFT code and BoltzTraP2 26.3.1", "known_error": "In our tests on 28 metals, its plasma frequencies missed the measured ones by 13% in the median and were mostly too high, most of all in the magnets Fe and FeSn, at 1.7 and 2.6 times the measured."}, "notes": ["BoltzTraP2 interpolated the bands from 1037 irreducible k-points. The sums over the Fermi surface are at 300 K, without spin–orbit coupling. The plasma frequency is Drude's, unscreened. All electrons are taken to have one mean free path λ, which isn't calculated. Correlations that make electrons heavier are left out."], "structure": {"cell": {"a": 5.392, "c": 3.944}, "sites": [["Y", "1a", 0, 0, 0], ["Rh", "3g", 0.5, 0, 0.5], ["Zn", "2c", "1/3", "2/3", 0]], "relaxed_in": "r²SCAN", "starting_structure": "a calculated one from the Alexandria database"}, "values": {"plasma_frequency_eV": 4.53, "rms_fermi_velocity_1e5_m_per_s": 4.86, "resistivity_times_mean_free_path_1e-16_ohm_m2": 12.5, "lowest_plasma_frequency_eV": 3.73, "highest_plasma_frequency_eV": 5.81, "resistivity_times_mean_free_path_along_best_axis_1e-16_ohm_m2": 8.54, "resistivity_times_mean_free_path_along_worst_axis_1e-16_ohm_m2": 16.4}, "ground_state": {"method": "r²SCAN", "program": "dft", "energy_above_hull_meV_per_atom": 74, "magnetic_order": "none"}, "notes_on_the_results": {"notes": ["The plasma frequency is 3.73 eV in the ab plane and 5.81 along c, with a root mean square of 4.53. On their own k-mesh, these sums have 0.55 states per eV and atom at the Fermi level.", "The resistivity times λ is 16.4 × 10⁻¹⁶ Ω m² in the ab plane and 8.54 along c, with a harmonic mean of 12.5."]}, "run_times": {"this_property": ["r²SCAN single point with band energies, 5 runs (6 atoms, 640 k-points): from 12 s (bands at 84 k-points) to 27 s (bands at 320 k-points) on 4 vCPUs (AMD EPYC), summing to 1.7 min.", "r²SCAN single point with band energies, 2 runs (6 atoms, 640 k-points): 7 s (bands at 396 k-points) and 12 s (bands at 1,037 k-points) on 16 vCPUs (AMD EPYC).", "BoltzTraP2, band interpolation and Boltzmann transport, 4 runs (6 atoms, 8 bands): from 8 s (84 irreducible k-points) to 15 s (1,037 irreducible k-points) on 4 vCPUs (AMD EPYC), summing to 41 s.", "Together these used 15 vCPU-minutes."]}}